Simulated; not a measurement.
{"formula": "Ni2IrZn4", "space_group": "I4/mmm", "property": "Bader charges", "method": {"name": "r²SCAN, with Bader's analysis of the density", "program": "our DFT code", "known_error": "In our tests on over 100 crystals, our DFT code's and VASP's mean charges of an element differed by 0.01 e in the median, and by about 0.3 e at most, in perchlorates, where our DFT code's match a calculation with all the electrons."}, "notes": ["A Bader charge is not an oxidation state: in a salt it's usually smaller, and in an alloy it also counts how the atoms share the space.", "Our own script averages the atoms' charges, and gives any maximum of the density on a bond between two like atoms of a non-metal or metalloid to those atoms.", "Electrons between the atoms, as in an electride, count as an atom's unless the density has a maximum there.", "The values leave out spin–orbit coupling."], "structure": {"cell": {"a": 5.613, "c": 6.114}, "sites": [["Ni", "4c", 0, 0.5, 0], ["Ir", "2a", 0, 0, 0], ["Zn", "8f", 0.25, 0.25, 0.25]], "relaxed_in": "r²SCAN", "starting_structure": "a calculated one from the Alexandria database"}, "values": {"mean_charges_e": {"Ni": -0.17, "Ir": -1.05, "Zn": 0.35}, "mean_basin_volumes_Å3": {"Ni": 13.1, "Ir": 19.2, "Zn": 12.7}}, "ground_state": {"method": "r²SCAN", "program": "our DFT code", "energy_above_hull_meV_per_atom": 37, "magnetic_order": "none"}, "run_times": {"this_property": ["Our DFT code, r²SCAN single point with Bader charges (7 atoms, 10×10×10 k-mesh): 26 s on 4 vCPUs (AMD EPYC)."]}}